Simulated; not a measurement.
{"formula": "Tl3AgMg2F9", "space_group": "C2/m", "property": "band gap", "method": {"name": "HSE06, without phonons or spin–orbit coupling, but for the values that name the coupling", "program": "dft", "known_error": "We have no test on such magnets, and in our tests on 44 magnetic insulators of 3d metals HSE06 missed the measured gap by 0.7 eV on average."}, "notes": ["Whether the gap is direct is judged in the zone of the magnetic cell, which is twice as large as the crystal's primitive cell and folds its bands.", "That is with the moments along c, and is only an estimate, since a magnet's band edges may be other states in the two methods.", "The remaining notes are on the crystal's structure and ground state.", "r²SCAN can choose the wrong magnetic order, or give one to a crystal that really has none."], "caution": "The crystal's structure or ground state is in some doubt; see the notes after the results.", "structure": {"cell": {"a": 10.141, "b": 5.914, "c": 7.271, "beta": 92.33}, "sites": [["Tl", "2a", 0, 0, 0], ["Tl", "4i", 0.3357, 0, 0.3408], ["Ag", "2c", 0, 0, 0.5], ["Mg", "4i", 0.3317, 0, 0.8491], ["F", "2b", 0, 0.5, 0], ["F", "4e", 0.25, 0.25, 0], ["F", "4i", 0.1636, 0, 0.6806], ["F", "8j", 0.0995, 0.2637, 0.3163]], "relaxed_in": "r²SCAN", "starting_structure": "a calculated one from the Alexandria database"}, "values": {"band_gap_eV": 1.48, "gap_type": "indirect, but nearly direct", "least_direct_gap_eV": 1.49, "band_gap_with_spin_orbit_eV": 1.48, "sizes_of_the_largest_moments_within_atomic_spheres_μB": {"Ag": 0.64, "F": 0.1}}, "ground_state": {"method": "r²SCAN", "program": "dft", "energy_above_hull_meV_per_atom": 50, "band_gap_eV": 0.46, "band_gap_with_spin_orbit_eV": 0.46, "magnetic_order": "antiferromagnetic"}, "notes_on_the_results": {"notes": ["Spin–orbit coupling doesn't change the gap in r²SCAN on this structure, and so is taken not to change HSE06's.", "The coupling changes the ground state's gap by at most a third, and on average narrows its direct gaps by under a third of the least one, so the bands are taken not to be inverted by it.", "The remaining notes are on the crystal's structure and ground state.", "The crystal's relaxation began in space group P-3m1 with 15 atoms in the primitive cell, and didn't keep that symmetry.", "The ground state's band edges weren't searched for again with spin–orbit coupling, so its gap with that may be too wide."]}, "run_times": {"this_property": ["HSE06 single point with band energies (30 atoms, 24 k-points, bands at 4 k-points, spin-polarised): 97 s on 16 vCPUs (Intel Xeon)."]}}